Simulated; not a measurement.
{"subject": "SiGe with P on 1.56% of the Ge sites (3.7×10²⁰ cm⁻³)", "series": ["Dopants on 1.56% of the Ge sites of SiGe (3.7×10²⁰ cm⁻³)", "P on Ge in SiGe"], "host": {"name": "SiGe", "space_group": "F-43m", "conventional_vectors_ang": {"a": [5.547, 0.0, 0.0], "b": [0.0, 5.547, 0.0], "c": [0.0, 0.0, 5.547]}, "about": "Its lattice was relaxed beforehand in our DFT code, with r²SCAN. It's an ordered model of an alloy whose real crystals are usually disordered.", "conduction_edge_at": "0.83 of the way from Γ to X", "valence_edge_at": "Γ"}, "cell": {"about": "One neutral dopant in a periodic cell with the undoped lattice, so the dopants form an ordered array, all of them substitutional, with no pairs, clusters or compensating defects. It doesn't show whether so much can be dissolved, or how much of it would be active in a real sample. In particular, one neutral dopant can't form a negative DX centre by taking another's electron.", "formula": "Ge63Si64P", "nearest_dopants_apart_ang": 15.7, "vectors_ang": [[0.0, 11.094, 11.094], [11.094, 0.0, 11.094], [11.094, 11.094, 0.0]]}, "structure": {"method": "r²SCAN in VASP 6.6.1 (our patched build), on a k-mesh of 3×3×3, through Γ, with our own optimiser. PBEsol first relaxed 6 starts with no symmetry in a cell of 64 atoms: the dopant on its site, with its neighbours moved out or in, with a bond broken in either of two ways, and shaken. r²SCAN then relaxed the lowest few there, each with the symmetry that it nearly had, and the best once more with no symmetry and a bond stretched. The lowest, and up to three others that might be lower at this concentration, were then relaxed in this cell. A form with less symmetry is taken only if it's lower by about 0.03 eV. In r²SCAN, a dopant whose valence differs from the replaced atom's began with a moment, and unless one is given lost it, or was lower without it. A hybrid's own relaxation, which wasn't run, might trap a carrier that this leaves free.", "site": "Ge site, beside 4 Si", "point_group": "-43m", "keeps_the_site's_symmetry": true, "dopant's_move_ang": 0.0, "bonds_ang": ["Si 2.360", "Si 2.360", "Si 2.360", "Si 2.360"], "the_replaced_atom's_bonds_ang": ["Si 2.402", "Si 2.402", "Si 2.402", "Si 2.402"], "atoms_near_the_dopant_ang": ["P 0.000 0.000 0.000", "Si 1.362 -1.363 -1.363", "Si -1.363 1.363 -1.362", "Si -1.363 -1.362 1.363", "Si 1.362 1.362 1.362", "Ge 2.764 2.764 -0.018", "Ge -2.764 -2.764 -0.018", "Ge 2.764 -0.018 2.764", "Ge 0.018 -2.764 2.764", "Ge -2.764 -0.018 -2.764", "Ge 0.018 2.764 -2.764", "Ge -0.018 2.764 2.764", "Ge -2.764 0.018 2.764", "Ge -2.764 2.764 0.018", "Ge -0.018 -2.764 -2.764", "Ge 2.764 0.018 -2.764", "Ge 2.764 -2.764 0.018"]}, "lattice_strain": {"method": "r²SCAN in VASP 6.6.1 (our patched build): the doped cell's stress, less the undoped cell's and corrected for the plane waves' cutoff and the forces left on its atoms, over the host's stiffness. This is the strain that would free the cell, to first order, averaged over the dopant's orientations. It includes the free carriers' own effect. The bands below are at the undoped lattice, and the gap's further change is the undoped host's under this strain, in r²SCAN.", "known_error": "Against measured lattices, for 17 dopants in Si, Ge, diamond, GaAs, GaSb and two oxides, the median error in the strain over the dopants' density was 0.25 Å³, or 9%, with every sign right, which passed our check. In those oxides, Nb's in SrTiO₃ was 1% too large, and Sn's in In₂O₃ 37% too small. It has no layered host.", "mean_linear_strain_percent": -0.092, "linear_strain_over_the_dopants'_density_ang3": -2.51, "gap's_further_change_eV": -0.004}, "bands": {"method": "Each method is a self-consistent run in VASP 6.6.1 (our patched build) on the structure above, with a Gaussian smearing of 0.08 eV and no spin–orbit coupling. Our own script unfolds its orbitals by projecting them on the host's Bloch states. A doped cell's band edge is where most of the weight of the host's edge state has gone, so the dopant's own states may lie in the gap beyond it. Where the dopant splits degenerate states, an edge or valley is the mean of those that fold onto one k-point of the cell. Changes are from the same cell with no dopant, and an edge's own shift is against the mean potential at the cores of the host's atoms beyond the dopant's neighbours. A share on an atom is that of the weight within all the atoms' spheres. Carriers count as free where over half of their orbital (or 35%, if that gives a whole number of them) lies on the host's few states nearest the edge, or nearly all on its nearest dozen, and the edge itself holds some. Two filled orbitals that share one such state evenly count as one. The plane waves reach 330 eV, with the PAW files Ge_GW, P_GW and Si_GW. The undoped host's Fermi surface for that many carriers comes from fine k-meshes of its primitive cell, in the same method, at 0 K, and gives the rigid bands' values. The unfolded band's shift and slope at 2 pairs of k-points then give the values with the dopant, and those with the same carriers in a uniform background in its place. Those points lie away from the array's Bragg planes, on HSE06's surface for the nearest of 0.5, 1, 2 or 3 carriers in the cell. An ordered array also slows an orbital just by mixing in the host's states that it folds nearby, as a random alloy wouldn't. So the slope is divided by that which the same mixture of up to 14 of the nearest would have in the rigid bands. The Fermi level and the edges keep the array's repulsion between those states, except among nearly level ones, whose mean is taken. The optical mass is ne²/ε₀ωp², with ωp unscreened, so a measured plasma edge lies lower by about √ε∞. It has no enhancement by phonons. None of these functionals has the carriers' dynamical screening, which narrows a real doped crystal's gap, and only the hybrid has part of their exchange. The array folds host states near the conduction edge onto each other, and the dopant's self-consistent potential mixes them. The scattering potential is the root-mean-square matrix element between those that first become nearly level, about 0.04 eV from the edge and 0.57 Å⁻¹ apart, times the cell's volume. Where a second band is nearly level at the same wavevector, the mean includes the element with it too, which may be zero by symmetry. In the Born approximation the rate of scattering between them goes as its square. It isn't a mobility, and says nothing of scattering between other states. It's left out where the dopant mixes them strongly with further levels.", "known_error": "The masses missed our check against measured plasma energies: for 10 pairs of host and dopant, HSE06's median error was 32%, and the meta-GGAs' 19 to 34%. In HSE06, Mo in In₂O₃ got no mass, and counts as a miss. P in Ge was within 1%, Sn in In₂O₃ about 10% too light, C in GaAs 45% too heavy, and Nb in SrTiO₃ 65% too light. Two labs' masses for Al in ZnO themselves differ by a factor of 1.8. The rise of the absorption edge, or of the Fermi level over the valence edge, missed our check: for 10 donors in oxides and GaN, HSE06's was always above the measured one, by a median of 0.24 eV, or 82%, and the meta-GGAs' by 0.23 to 0.29 eV. It had the right order in 39 of the 41 pairs of one lab's samples that differ by over 0.05 eV. The gap's narrowing by carriers missed our check: for Si in β-Ga₂O₃ and Zn in GaAs, HSE06 gave only about 12% of that inferred from measurements, and the meta-GGAs about 5%. In our tests on F in ZnO and Al in Si, a cutoff of 620 eV with finer grids moved the meta-GGAs' change of gap, Fermi level and mass by at most 1%. For Al in 54 atoms of Si, a finer k-mesh moved HSE06's by 3%, 1% and under 1%. The array's shape matters. For 147 dopants in two shapes of cell, scaled to one concentration, r²SCAN's change of gap differed by a median of 0.012 eV (28% of it), and for one in ten by over 0.04 eV, or more than its own size. Between two shapes of cell, for 120 donors and acceptors in r²SCAN, the dopant's effect on the Fermi level differed by a median of 0.006 eV (2% of its depth), and for one in ten by over 0.04 eV (9%). Its effect on the mass differed by under 4% of the mass for nine in ten.", "HSE06, a screened hybrid": {"k_mesh": "2×2×2, through Γ", "spin": "It was run without spin.", "outcome": "Each dopant gives 1 free electron to the host's conduction band, or 3.7×10²⁰ cm⁻³.", "undoped_gap_eV": 1.092, "gap_change_eV": -0.026, "conduction_edge": {"shift_eV": -0.053, "weight_kept_percent": 97, "on_the_dopant_percent": 2.5}, "valence_edge": {"shift_eV": -0.027, "weight_kept_percent": 99, "on_the_dopant_percent": 0.5}, "next_valleys": [{"band": "conduction", "at": "L", "from_the_edge_when_undoped_eV": 0.427, "change_eV": -0.025}], "free_electrons": {"with_the_dopant": {"fermi_level_above_the_conduction_edge_eV": 0.147, "fermi_level_above_the_valence_edge_eV": 1.214, "optical_mass_in_electron_masses": 0.331, "unscreened_plasma_energy_eV": 1.24}, "undoped_in_a_uniform_background": {"gap_change_eV": -0.015, "fermi_level_above_the_conduction_edge_eV": 0.156, "optical_mass_in_electron_masses": 0.321, "unscreened_plasma_energy_eV": 1.25}, "undoped_with_rigid_bands": {"fermi_level_above_the_conduction_edge_eV": 0.155, "optical_mass_in_electron_masses": 0.323, "unscreened_plasma_energy_eV": 1.25, "states_at_the_fermi_level_per_eV_cm3": 3.6e+21}}, "band_at_the_fermi_surface": {"slope_over_the_undoped_band's": 0.98, "at_each_pair_of_k_points": [0.97, 0.98], "with_only_the_seven_nearest_put_down_to_the_array": 0.96, "with_the_array's_own_slowing": 0.92, "weight_kept_percent": 91, "on_the_dopant_percent": 3.9, "mostly_in_its_shell": "s", "on_the_replaced_atom_when_undoped_percent": 0.8}, "scattering_potential_for_electrons_eV_ang3": 16.0}, "r²SCAN, a meta-GGA": {"k_mesh": "5×5×5, through Γ", "spin": "It was run without spin.", "outcome": "Each dopant gives 1 free electron to the host's conduction band, or 3.7×10²⁰ cm⁻³.", "undoped_gap_eV": 0.774, "gap_change_eV": -0.017, "conduction_edge": {"shift_eV": -0.045, "weight_kept_percent": 97, "on_the_dopant_percent": 2.7}, "valence_edge": {"shift_eV": -0.028, "weight_kept_percent": 99, "on_the_dopant_percent": 0.5}, "next_valleys": [{"band": "conduction", "at": "L", "from_the_edge_when_undoped_eV": 0.421, "change_eV": -0.035}], "free_electrons": {"with_the_dopant": {"fermi_level_above_the_conduction_edge_eV": 0.141, "fermi_level_above_the_valence_edge_eV": 0.897, "optical_mass_in_electron_masses": 0.342, "unscreened_plasma_energy_eV": 1.22}, "undoped_in_a_uniform_background": {"gap_change_eV": -0.004, "fermi_level_above_the_conduction_edge_eV": 0.15, "optical_mass_in_electron_masses": 0.33, "unscreened_plasma_energy_eV": 1.24}, "undoped_with_rigid_bands": {"fermi_level_above_the_conduction_edge_eV": 0.15, "optical_mass_in_electron_masses": 0.33, "unscreened_plasma_energy_eV": 1.24, "states_at_the_fermi_level_per_eV_cm3": 3.7e+21}, "rigid_bands'_change_with_spin_orbit_coupling": {"fermi_level's_depth_eV": 0.0, "optical_mass_percent": 0}}, "band_at_the_fermi_surface": {"slope_over_the_undoped_band's": 0.97, "at_each_pair_of_k_points": [0.96, 0.97], "with_only_the_seven_nearest_put_down_to_the_array": 0.95, "with_the_array's_own_slowing": 0.91, "weight_kept_percent": 90, "on_the_dopant_percent": 4.0, "mostly_in_its_shell": "s", "on_the_replaced_atom_when_undoped_percent": 0.8}, "scattering_potential_for_electrons_eV_ang3": 10.0}, "TASK, a meta-GGA made for band gaps": {"k_mesh": "5×5×5, through Γ", "spin": "It was run without spin.", "outcome": "Each dopant gives 1 free electron to the host's conduction band, or 3.7×10²⁰ cm⁻³.", "undoped_gap_eV": 1.105, "gap_change_eV": -0.029, "conduction_edge": {"shift_eV": -0.059, "weight_kept_percent": 96, "on_the_dopant_percent": 2.8}, "valence_edge": {"shift_eV": -0.03, "weight_kept_percent": 99, "on_the_dopant_percent": 0.5}, "next_valleys": [{"band": "conduction", "at": "L", "from_the_edge_when_undoped_eV": 0.541, "change_eV": 0.032}], "free_electrons": {"with_the_dopant": {"fermi_level_above_the_conduction_edge_eV": 0.14, "fermi_level_above_the_valence_edge_eV": 1.217, "optical_mass_in_electron_masses": 0.333, "unscreened_plasma_energy_eV": 1.23}, "undoped_in_a_uniform_background": {"gap_change_eV": -0.013, "fermi_level_above_the_conduction_edge_eV": 0.148, "optical_mass_in_electron_masses": 0.32, "unscreened_plasma_energy_eV": 1.26}, "undoped_with_rigid_bands": {"fermi_level_above_the_conduction_edge_eV": 0.148, "optical_mass_in_electron_masses": 0.32, "unscreened_plasma_energy_eV": 1.26, "states_at_the_fermi_level_per_eV_cm3": 3.6e+21}}, "band_at_the_fermi_surface": {"slope_over_the_undoped_band's": 0.96, "at_each_pair_of_k_points": [0.95, 0.96], "with_only_the_seven_nearest_put_down_to_the_array": 0.95, "with_the_array's_own_slowing": 0.91, "weight_kept_percent": 90, "on_the_dopant_percent": 4.0, "mostly_in_its_shell": "s", "on_the_replaced_atom_when_undoped_percent": 0.8}, "scattering_potential_for_electrons_eV_ang3": 14.0}, "LAK, a meta-GGA made for gaps and bonding": {"k_mesh": "5×5×5, through Γ", "spin": "It was run without spin.", "outcome": "Each dopant gives 1 free electron to the host's conduction band, or 3.7×10²⁰ cm⁻³.", "undoped_gap_eV": 1.111, "gap_change_eV": -0.02, "conduction_edge": {"shift_eV": -0.048, "weight_kept_percent": 96, "on_the_dopant_percent": 3.0}, "valence_edge": {"shift_eV": -0.028, "weight_kept_percent": 99, "on_the_dopant_percent": 0.4}, "next_valleys": [{"band": "conduction", "at": "L", "from_the_edge_when_undoped_eV": 0.451, "change_eV": null}], "free_electrons": {"with_the_dopant": {"fermi_level_above_the_conduction_edge_eV": 0.135, "fermi_level_above_the_valence_edge_eV": 1.225, "optical_mass_in_electron_masses": 0.35, "unscreened_plasma_energy_eV": 1.2}, "undoped_in_a_uniform_background": {"gap_change_eV": -0.001, "fermi_level_above_the_conduction_edge_eV": 0.145, "optical_mass_in_electron_masses": 0.335, "unscreened_plasma_energy_eV": 1.23}, "undoped_with_rigid_bands": {"fermi_level_above_the_conduction_edge_eV": 0.145, "optical_mass_in_electron_masses": 0.335, "unscreened_plasma_energy_eV": 1.23, "states_at_the_fermi_level_per_eV_cm3": 3.9e+21}}, "band_at_the_fermi_surface": {"slope_over_the_undoped_band's": 0.96, "at_each_pair_of_k_points": [0.95, 0.96], "with_only_the_seven_nearest_put_down_to_the_array": 0.93, "with_the_array's_own_slowing": 0.88, "weight_kept_percent": 88, "on_the_dopant_percent": 4.7, "mostly_in_its_shell": "s", "on_the_replaced_atom_when_undoped_percent": 0.8}, "scattering_potential_for_electrons_eV_ang3": 9.0}, "agreement": "The methods agree on the number of free carriers. At the undoped lattice the gap narrows in HSE06, r²SCAN, TASK and LAK. Against the rigid bands', the optical mass changes by no more than 8% in HSE06, r²SCAN, TASK and LAK."}, "run_times": ["PBEsol relaxation of a doped cell in VASP, 6 runs (64 atoms): 213 to 397 s each on 8 vCPUs (AMD EPYC, Intel Xeon).", "r²SCAN relaxation of a doped cell in VASP (64 atoms): 662 s on 16 vCPUs (AMD EPYC).", "r²SCAN relaxation of a doped cell in VASP, 2 runs (64 to 128 atoms): 845 to 1,014 s each on 32 vCPUs (AMD EPYC, Intel Xeon).", "r²SCAN bands of the doped cell in VASP (128 atoms): 1,291 s on 32 vCPUs (Intel Xeon).", "r²SCAN stress of the doped cell in VASP (128 atoms): 2,573 s on 32 vCPUs (AMD EPYC).", "r²SCAN stress of the undoped cell in VASP (128 atoms): 1,662 s on 32 vCPUs (AMD EPYC).", "r²SCAN bands of the undoped cell in VASP (128 atoms): 1,209 s on 32 vCPUs (AMD EPYC).", "r²SCAN bands of the undoped cell with carriers in a uniform background in VASP (128 atoms): 1,164 s on 32 vCPUs (AMD EPYC).", "TASK bands of the doped cell in VASP (128 atoms): 1,152 s on 32 vCPUs (AMD EPYC).", "TASK bands of the undoped cell in VASP (128 atoms): 1,168 s on 32 vCPUs (AMD EPYC).", "TASK bands of the undoped cell with carriers in a uniform background in VASP (128 atoms): 940 s on 32 vCPUs (AMD EPYC).", "LAK bands of the doped cell in VASP (128 atoms): 1,320 s on 32 vCPUs (AMD EPYC).", "LAK bands of the undoped cell in VASP (128 atoms): 1,206 s on 32 vCPUs (AMD EPYC).", "LAK bands of the undoped cell with carriers in a uniform background in VASP (128 atoms): 1,810 s on 32 vCPUs (AMD EPYC).", "HSE06 bands of the doped cell in VASP (128 atoms): 9,160 s on 32 vCPUs (AMD EPYC).", "HSE06 bands of the undoped cell in VASP (128 atoms): 9,021 s on 32 vCPUs (Intel Xeon).", "HSE06 bands of the undoped cell with carriers in a uniform background in VASP (128 atoms): 10,440 s on 32 vCPUs (AMD EPYC)."]}